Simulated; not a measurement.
{"formula": "Ca2RhO4", "space_group": "Cmmm", "property": "Bader charges", "method": {"name": "r²SCAN, with Bader's analysis of the density", "program": "our DFT code", "known_error": "In our tests on over 100 crystals, our DFT code's and VASP's mean charges of an element differed by 0.01 e in the median, and by about 0.3 e at most, in perchlorates, where our DFT code's match a calculation with all the electrons."}, "notes": ["Sites are numbered by element in the order of the structure's list, and are given only where an element's atoms differ by 0.05 e or more.", "A Bader charge is not an oxidation state: in a salt it's usually smaller, and in an alloy it also counts how the atoms share the space.", "Our own script averages the atoms' charges, and gives any maximum of the density on a bond between two like atoms of a non-metal or metalloid to those atoms.", "Electrons between the atoms, as in an electride, count as an atom's unless the density has a maximum there.", "The remaining notes are on the crystal's structure and ground state.", "Without a U, r²SCAN can turn an insulating oxide or halide with moments into a metal.", "r²SCAN can give a metal moments that are too large, or that the real one lacks, and can choose the wrong order."], "caution": "The crystal's structure or ground state is in some doubt; see the notes after the results.", "structure": {"cell": {"a": 6.779, "b": 9.112, "c": 3.199}, "sites": [["Ca", "4e", 0.25, 0.25, 0], ["Rh", "2c", 0.5, 0, 0.5], ["O", "4g", 0.3151, 0, 0], ["O", "4j", 0, 0.2772, 0.5]], "relaxed_in": "r²SCAN", "starting_structure": "a calculated one from the Open Quantum Materials Database"}, "values": {"mean_charges_e": {"Ca": 1.57, "Rh": 1.5, "O": -1.16}, "charges_of_unlike_sites_e": {"O1": -1.05, "O2": -1.27}, "mean_basin_volumes_Å3": {"Ca": 11.8, "Rh": 11.9, "O": 15.3}}, "ground_state": {"method": "r²SCAN", "program": "our DFT code", "energy_above_hull_meV_per_atom": 25, "magnetic_order": "antiferromagnetic", "kind_of_order_is_decided_in_this_method": false}, "notes_on_the_results": {"notes": ["The remaining notes are on the crystal's structure and ground state.", "The magnetic order is undecided, since the lowest states are too close to rank with confidence.", "The ground state leaves out spin–orbit coupling, which is strong on Rh, and can change or remove the moments, and with them the order and any gap."]}, "run_times": {"this_property": ["Our DFT code, r²SCAN single point with Bader charges (14 atoms, 512 k-points, spin-polarised): 59 s on 16 vCPUs (AMD EPYC)."]}}